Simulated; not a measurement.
{"formula": "Ti2AlC", "space_group": "P6_3/mmc", "property": "the elastic constants, and the bulk, shear and Young's moduli, in a hybrid", "method": {"name": "small strains in a hybrid, starting from the crystal as relaxed in B3LYP", "program": "dft", "run_in": "B3LYP", "in_general": "The crystal is strained slightly along each independent direction, in the hybrid that relaxed it and its own magnetic order. Each cell's atoms are relaxed on a coarse k-mesh, and r²SCAN's change of stress on a fine one corrects for that, except in a magnetic or correlated insulator, or where a strain nearly closes r²SCAN's gap. The moduli are Hill's means at 0 K. The DFT code relaxes the crystal and each strained cell's atoms, and gives the stresses. Our own scripts combine them and fit the constants."}, "caution": "Some of these results are doubtful; see the notes after them.", "values": {"bulk_modulus_in_GPa": 140, "shear_modulus_in_GPa": 114, "Young's_modulus_in_GPa": 269}, "structure": {"cell": {"a": 3.075, "c": 13.719}, "sites": [["Ti", "4f", "1/3", "2/3", 0.583], ["Al", "2c", "1/3", "2/3", 0.25], ["C", "2a", 0, 0, 0]], "relaxed_in": "B3LYP", "starting_structure": "a calculated one from the Materials Project"}, "notes_on_the_results": {"notes": ["The DFT code strained the relaxed crystal in B3LYP. Its largest moment is 0.06 μB. Its stresses are corrected for a coarse k-mesh by runs of r²SCAN. r²SCAN has next to no gap there, so a second coarse mesh checks that correction. With unscreened exchange a metal's shear constants may be further off.", "Elastic constants in GPa (atoms relaxed under strains of about 2%, x along a and y in the plane of a and b): C₁₁ = 307, C₁₂ = 71.5, C₁₃ = 56.6, C₃₃ = 275, C₄₄ = 109.", "A polycrystal, by Hill's mean: bulk modulus 140 GPa, shear modulus 114 GPa, Young's modulus 269 GPa, Poisson's ratio 0.18.", "With 162 k-points on the coarse mesh in place of 128, the bulk and shear moduli are 139 and 119 GPa, and single strains' stiffnesses move by up to 9%.", "Held at B3LYP's lattice and not its own, and with its atoms relaxed, r²SCAN gives a bulk modulus of 139 GPa and a shear modulus of 120 GPa."], "on_the_method": {"caveats": ["The DFT code strained the relaxed crystal in B3LYP. Its largest moment is 0.06 μB. Its stresses are corrected for a coarse k-mesh by runs of r²SCAN.", "r²SCAN has next to no gap there, so a second coarse mesh checks that correction. With unscreened exchange a metal's shear constants may be further off.", "With 162 k-points on the coarse mesh in place of 128, the bulk and shear moduli are 139 and 119 GPa, and single strains' stiffnesses move by up to 9%."]}}, "run_times": {"this_calculation": ["r²SCAN relaxation in a fixed cell for the elastic constants, 10 runs (8 atoms, 2,420 k-points, spin-polarised): from 22 s (3 steps) to 3.0 min (5 steps) on 16 vCPUs, summing to 12 min.", "B3LYP relaxation in a fixed cell for the elastic constants, 10 runs (8 atoms, 128 k-points, spin-polarised): from 32 s (1 step) to 6.4 min (5 steps) on 16 vCPUs, summing to 28 min.", "r²SCAN single point for the elastic constants, 12 runs (8 atoms): from 2 s (128 k-points) to 9 s (2,420 k-points) on 4 vCPUs (AMD EPYC), summing to 57 s.", "r²SCAN single point for the elastic constants, 2 runs (8 atoms, 2,420 k-points): 11 to 24 s each on 16 vCPUs.", "B3LYP single point for the elastic constants, 4 runs (8 atoms, 162 k-points): 20 to 64 s each on 16 vCPUs, summing to 2.6 min.", "Together these used 12 vCPU-hours."]}}